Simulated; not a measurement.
{"material": "amorphous SiO₂/largely crystalline HfO₂ with an oxide layer of 50% Ag and 50% Lu, at 10.9×10¹⁴ cations/cm²", "family": "thinner and thicker dipole layers between amorphous silica and largely crystalline hafnia", "design": {"dopant": "Lu", "codopant": "Ag", "share": 50, "cations": 12}, "added_cations_1e14_per_cm2": {"Ag": 5.44, "Lu": 5.44}, "method": "Learned potentials made this structure. NEP89 quenched the two films, and PET-MAD relaxed them, and then, with every mass set to 25 u, melted the middle of the stack at 5000 K, held it at 3200 K for 4.5 ps, cooled it to 1400 K in 9 ps and then to 100 K, and relaxed it. r²SCAN at 500 eV (PAW, Γ point, dipole correction) then relaxed it for up to 12 steps, towards 0.12 eV/Å. Atoms tagged 0 stayed where the potentials put them, and those tagged 2 moved as one body. The undoped stacks' and crystalline oxides' values were calculated beforehand in the DFT code, with the same PAW files. A threshold shift is the vacuum step of a blank, which is the same stack with a layer of HfO₂, less this stack's. The blank's layer has as many cations as this one. What HSE06 adds to the blank is taken from a blank with eight. No cell was tested for whether bonds still join the silica to the hafnia.", "check_against_measurements": "At this dose the method failed its check. With La, Al and Y, mean shifts from the blank were 0.37 V off, where predicting no shift gives 0.29, though the three came out in the measured order. From the stack with no layer, which wasn't the check's zero, they were 0.20 V off. The measured values were interpolated or scaled from other doses, and the other elements and quantities are unchecked at this one. No measured shift was compared for Ag. No measured shift was compared for Lu.", "limits": "There is no silicon channel, gate metal or fixed charge, and the layer was put at the interface by hand. The potentials have no explicit long-range electrostatics. PET-MAD's energies favour large dipoles more than r²SCAN's do, so it probably exaggerates differences between layers. The slab's free faces can set its gap. The melt's height is fixed by an assumed volume for each oxide, which the added thickness mostly repeats.", "note": "This is one small glass. Its step scatters from glass to glass by 0.6 to 1.2 V, depending on the layer, so only the mean of many is a prediction. A state's shares are as the DFT code divides it among the atoms, and another division would give other shares.", "zero_of_the_shifts": "The blank only adds HfO₂ to HfO₂, which should shift nothing, yet its vacuum step lies 0.41 ± 0.05 V from that of the stack with no layer, for an unknown cause. So the zero of these shifts is unsure by about that much, and those from the blank were mostly more negative than the measured ones.", "threshold_shift_of_all_cells_V": {"mean": -1.001, "standard_error": 0.092, "cells": 122, "mean_from_the_stack_with_no_layer": -0.573}, "r2SCAN": {"vacuum_step_hafnia_less_silica_eV": -0.843, "slab_gap_eV": 2.985, "highest_filled_state_shares": {"O": 0.45, "Si": 0.01, "Hf": 0.0, "Ag": 0.52, "Lu": 0.02}, "lowest_empty_state_shares": {"O": 0.47, "Si": 0.03, "Hf": 0.03, "Ag": 0.38, "Lu": 0.09}, "threshold_shift_V": -0.627, "largest_force_left_eV_per_angstrom": 0.066, "dopants": {"Ag": {"effective_coordination_number": 2.69, "oxygen_bond_angstrom": 2.247, "share_of_its_oxygens_on_Si": 0.69, "share_of_its_oxygens_on_Hf": 0.31}, "Lu": {"effective_coordination_number": 4.6, "oxygen_bond_angstrom": 2.166, "share_of_its_oxygens_on_Si": 0.56, "share_of_its_oxygens_on_Hf": 0.44}}, "Si_O_Si_bridges": 40, "oxygens_on_one_Si": 16, "O_O_bonds": 0}, "structure_from_the_learned_potentials": {"cell_angstrom": [10.5, 10.5, 30.0], "elements": "O O O O O Si Si O Si Si Si O Si Si O O O Si O Si Si O O Si Si Si O O O O O Si O O O O O O O O Si O O O Si O O O O O O O O Si O O O Si Si O Si Si Si O Si O Si O O O O O Hf O O O Hf O Hf O O O O O O O Hf O O O Hf Hf O O O O Hf O O O O O O Hf Hf O Hf O Hf O O Hf O O Hf Hf O O Hf O Hf O Hf O Hf O Hf O O Hf O Hf O O Hf O O O O O O O Hf Hf O Ag Ag O O Lu O Lu O O Lu Lu Lu O O O Ag Ag Lu O Ag Ag O O", "tags": "101011000000111100101101001100010011001110100001010111001011010010110110211222221212112212212221212111111112222111222112211211122212121221211211111111111111111111111111", "positions_angstrom": [[8.645, 6.573, 11.998], [6.463, 9.793, 5.274], [8.899, 2.437, 13.796], [7.145, 3.904, 5.655], [2.282, 6.951, 12.315], [9.351, 0.834, 9.042], [5.062, 9.721, 6.112], [4.737, 3.018, 6.198], [2.286, 0.317, 6.192], [1.471, 7.931, 7.461], [6.609, 5.971, 8.547], [3.157, 4.156, 7.928], [0.166, 7.165, 16.098], [8.036, 5.343, 11.173], [1.274, 8.256, 9.064], [0.507, 7.355, 14.503], [5.326, 6.929, 8.173], [5.747, 4.28, 6.39], [1.06, 0.495, 14.144], [3.699, 2.698, 7.388], [1.144, 9.658, 9.951], [1.409, 9.374, 11.489], [3.79, 0.089, 5.556], [3.385, 6.513, 11.193], [8.681, 3.822, 6.223], [6.807, 9.943, 8.541], [10.082, 10.123, 9.802], [2.128, 0.321, 9.333], [4.597, 8.189, 6.002], [6.177, 4.528, 7.941], [0.676, 4.201, 8.567], [3.376, 1.324, 9.666], [8.748, 3.639, 7.843], [8.982, 10.395, 5.335], [9.047, 7.358, 16.121], [6.866, 5.809, 10.129], [1.889, 9.407, 6.903], [8.011, 6.479, 7.827], [9.744, 2.227, 9.77], [7.721, 0.69, 9.062], [2.211, 4.18, 9.251], [4.516, 2.015, 8.607], [2.495, 4.243, 15.683], [9.978, 0.842, 7.551], [9.97, 1.032, 5.935], [5.452, 10.163, 7.651], [8.366, 7.775, 5.512], [2.606, 2.773, 10.086], [2.732, 6.909, 7.208], [10.195, 0.3, 16.567], [0.962, 0.732, 5.328], [4.509, 5.602, 11.895], [0.44, 5.632, 16.644], [7.815, 3.654, 13.792], [9.45, 2.54, 5.576], [2.49, 1.681, 7.065], [3.948, 7.936, 10.512], [7.912, 9.303, 5.853], [4.903, 9.252, 10.769], [6.243, 9.156, 9.836], [9.066, 6.73, 6.567], [5.28, 9.096, 13.893], [4.341, 6.862, 6.863], [4.889, 5.607, 5.958], [1.299, 4.29, 16.83], [9.337, 5.275, 5.885], [9.727, 3.704, 9.119], [4.287, 0.305, 10.59], [0.046, 7.358, 6.897], [2.534, 5.523, 10.114], [9.249, 4.736, 10.262], [7.828, 9.237, 7.487], [9.531, 9.438, 23.186], [3.84, 7.755, 18.915], [4.141, 6.11, 21.038], [0.144, 0.688, 22.906], [6.862, 7.688, 24.277], [5.711, 2.438, 24.716], [4.272, 2.436, 23.197], [2.903, 9.43, 24.659], [7.934, 1.498, 16.136], [0.459, 5.938, 24.722], [8.94, 3.698, 18.534], [5.712, 5.941, 24.716], [4.436, 4.103, 19.37], [9.454, 2.43, 21.125], [6.863, 4.189, 24.282], [2.902, 5.933, 24.67], [9.142, 7.997, 18.814], [0.144, 4.186, 22.91], [9.528, 2.438, 23.189], [8.247, 7.542, 20.466], [2.866, 0.686, 22.711], [5.391, 4.186, 22.9], [2.902, 2.428, 24.675], [6.344, 7.98, 19.739], [9.53, 5.938, 23.185], [1.613, 2.401, 20.285], [0.459, 2.435, 24.726], [6.294, 3.182, 14.225], [3.987, 9.413, 21.049], [1.544, 9.448, 20.015], [9.003, 9.444, 21.065], [2.605, 4.137, 20.397], [9.348, 2.021, 17.421], [9.322, 0.751, 18.951], [5.888, 1.126, 16.102], [5.393, 7.684, 22.891], [4.274, 5.934, 23.196], [2.869, 7.674, 22.71], [8.15, 2.442, 24.654], [5.306, 6.139, 19.379], [3.871, 0.719, 19.093], [7.111, 5.594, 19.964], [1.611, 7.683, 24.296], [1.609, 4.183, 24.302], [8.119, 4.188, 22.697], [3.72, 8.796, 14.335], [2.614, 7.654, 20.589], [8.119, 0.692, 22.697], [6.86, 0.689, 24.28], [9.377, 5.933, 21.066], [8.252, 0.829, 20.642], [8.15, 9.439, 24.647], [8.51, 4.153, 20.456], [2.182, 4.155, 18.188], [5.062, 9.487, 19.182], [2.866, 4.176, 22.718], [0.46, 9.436, 24.723], [4.276, 9.434, 23.188], [4.012, 2.337, 21.136], [1.611, 0.684, 24.298], [7.044, 2.703, 20.554], [0.147, 7.689, 22.901], [5.398, 2.178, 19.652], [5.711, 9.438, 24.709], [8.151, 5.942, 24.649], [6.411, 0.323, 19.934], [8.121, 7.686, 22.694], [3.291, 2.928, 13.136], [5.21, 5.637, 17.42], [5.389, 0.688, 22.895], [9.597, 0.638, 14.628], [2.565, 0.709, 20.63], [5.702, 9.971, 17.297], [0.233, 6.965, 11.253], [3.346, 8.1, 16.508], [9.068, 9.473, 13.881], [5.372, 9.185, 12.286], [1.693, 8.9, 13.49], [0.457, 2.933, 16.478], [4.175, 3.807, 17.157], [7.412, 4.167, 12.162], [5.777, 0.004, 14.488], [0.034, 9.459, 18.372], [8.504, 7.409, 13.996], [2.352, 2.162, 14.73], [8.228, 5.053, 14.514], [4.023, 1.914, 15.953], [6.37, 7.916, 14.283], [8.319, 4.927, 16.745], [7.536, 8.678, 17.132], [5.035, 3.705, 12.556], [5.825, 2.496, 17.733], [2.434, 5.522, 13.931], [5.806, 6.739, 15.857], [1.065, 8.167, 16.996], [1.681, 5.93, 20.362]]}, "structure_after_r2SCAN": {"cell_angstrom": [10.5, 10.5, 30.0], "elements": "O O O O O Si Si O Si Si Si O Si Si O O O Si O Si Si O O Si Si Si O O O O O Si O O O O O O O O Si O O O Si O O O O O O O O Si O O O Si Si O Si Si Si O Si O Si O O O O O Hf O O O Hf O Hf O O O O O O O Hf O O O Hf Hf O O O O Hf O O O O O O Hf Hf O Hf O Hf O O Hf O O Hf Hf O O Hf O Hf O Hf O Hf O Hf O O Hf O Hf O O Hf O O O O O O O Hf Hf O Ag Ag O O Lu O Lu O O Lu Lu Lu O O O Ag Ag Lu O Ag Ag O O", "tags": "101011000000111100101101001100010011001110100001010111001011010010110110211222221212112212212221212111111112222111222112211211122212121221211211111111111111111111111111", "positions_angstrom": [[8.636, 6.646, 11.951], [6.463, 9.793, 5.274], [8.913, 2.58, 13.773], [7.145, 3.904, 5.655], [2.306, 7.031, 12.295], [9.343, 0.843, 9.04], [5.062, 9.721, 6.112], [4.737, 3.018, 6.198], [2.286, 0.317, 6.192], [1.471, 7.931, 7.461], [6.609, 5.971, 8.547], [3.157, 4.156, 7.928], [0.084, 7.315, 16.049], [8.047, 5.393, 11.151], [1.267, 8.271, 9.057], [0.438, 7.494, 14.455], [5.326, 6.929, 8.173], [5.747, 4.28, 6.39], [1.024, 0.593, 14.088], [3.699, 2.698, 7.388], [1.131, 9.676, 9.93], [1.413, 9.425, 11.467], [3.79, 0.089, 5.556], [3.375, 6.556, 11.154], [8.681, 3.822, 6.223], [6.807, 9.943, 8.541], [10.062, 10.124, 9.795], [2.107, 0.343, 9.308], [4.597, 8.189, 6.002], [6.177, 4.528, 7.941], [0.676, 4.201, 8.567], [3.359, 1.336, 9.658], [8.748, 3.639, 7.843], [8.982, 10.395, 5.335], [8.964, 7.491, 16.064], [6.86, 5.828, 10.122], [1.889, 9.407, 6.903], [8.011, 6.479, 7.827], [9.738, 2.236, 9.772], [7.713, 0.703, 9.047], [2.207, 4.196, 9.246], [4.516, 2.015, 8.607], [2.409, 4.368, 15.619], [9.978, 0.842, 7.551], [9.97, 1.032, 5.935], [5.452, 10.163, 7.651], [8.366, 7.775, 5.512], [2.6, 2.786, 10.073], [2.732, 6.909, 7.208], [10.153, 0.468, 16.519], [0.962, 0.732, 5.328], [4.518, 5.648, 11.824], [0.369, 5.785, 16.581], [7.812, 3.777, 13.776], [9.45, 2.54, 5.576], [2.49, 1.681, 7.065], [3.93, 7.961, 10.446], [7.912, 9.303, 5.853], [4.884, 9.267, 10.734], [6.247, 9.158, 9.832], [9.066, 6.73, 6.567], [5.246, 9.22, 13.857], [4.341, 6.862, 6.863], [4.889, 5.607, 5.958], [1.213, 4.438, 16.771], [9.337, 5.275, 5.885], [9.727, 3.712, 9.12], [4.27, 0.31, 10.555], [0.046, 7.358, 6.897], [2.518, 5.551, 10.096], [9.249, 4.759, 10.249], [7.828, 9.237, 7.487], [9.406, 9.641, 23.11], [3.741, 7.948, 18.84], [4.043, 6.3, 20.965], [0.019, 0.892, 22.831], [6.738, 7.891, 24.201], [5.586, 2.641, 24.64], [4.147, 2.64, 23.121], [2.778, 9.633, 24.583], [7.872, 1.606, 16.061], [0.334, 6.142, 24.646], [8.852, 3.863, 18.457], [5.587, 6.145, 24.64], [4.349, 4.285, 19.299], [9.341, 2.628, 21.05], [6.738, 4.392, 24.206], [2.777, 6.136, 24.594], [9.026, 8.178, 18.744], [0.02, 4.39, 22.834], [9.403, 2.642, 23.113], [8.132, 7.733, 20.392], [2.741, 0.89, 22.635], [5.266, 4.39, 22.824], [2.778, 2.632, 24.599], [6.233, 8.166, 19.675], [9.405, 6.142, 23.109], [1.517, 2.598, 20.224], [0.334, 2.639, 24.65], [6.296, 3.285, 14.219], [3.886, 9.617, 20.973], [1.448, 9.637, 19.943], [8.898, 9.638, 20.99], [2.521, 4.325, 20.332], [9.254, 2.184, 17.351], [9.218, 0.929, 18.882], [5.824, 1.294, 16.019], [5.268, 7.888, 22.815], [4.149, 6.138, 23.12], [2.744, 7.878, 22.635], [8.025, 2.645, 24.578], [5.205, 6.331, 19.309], [3.772, 0.911, 19.012], [7.012, 5.782, 19.868], [1.486, 7.887, 24.22], [1.485, 4.386, 24.226], [7.994, 4.391, 22.621], [3.691, 8.923, 14.309], [2.512, 7.844, 20.514], [7.994, 0.896, 22.621], [6.735, 0.892, 24.204], [9.263, 6.128, 20.992], [8.143, 1.021, 20.569], [8.025, 9.642, 24.571], [8.403, 4.347, 20.38], [2.098, 4.321, 18.122], [4.964, 9.678, 19.113], [2.742, 4.379, 22.642], [0.335, 9.639, 24.647], [4.151, 9.638, 23.112], [3.91, 2.532, 21.06], [1.487, 0.888, 24.222], [6.942, 2.895, 20.474], [0.022, 7.892, 22.826], [5.302, 2.36, 19.577], [5.586, 9.641, 24.634], [8.026, 6.145, 24.573], [6.307, 0.511, 19.865], [7.996, 7.889, 22.618], [3.288, 2.995, 13.058], [5.071, 5.817, 17.354], [5.264, 0.892, 22.819], [9.554, 0.759, 14.582], [2.469, 0.905, 20.551], [5.622, 10.162, 17.227], [0.239, 7.011, 11.318], [3.255, 8.248, 16.475], [8.991, 9.609, 13.848], [5.332, 9.223, 12.25], [1.672, 9.017, 13.48], [0.366, 3.091, 16.431], [4.093, 3.964, 17.096], [7.424, 4.23, 12.143], [5.722, 0.151, 14.406], [-0.069, 9.64, 18.323], [8.456, 7.533, 13.937], [2.284, 2.295, 14.65], [8.216, 5.193, 14.461], [3.955, 2.073, 15.864], [6.338, 8.051, 14.255], [8.224, 5.084, 16.686], [7.45, 8.862, 17.029], [5.044, 3.765, 12.52], [5.752, 2.662, 17.653], [2.437, 5.678, 13.941], [5.722, 6.871, 15.795], [0.962, 8.328, 16.949], [1.597, 6.12, 20.281]]}, "run_times": ["melt and quench of 2 cells with the learned potential PET-MAD, 64 runs (168 atoms): 2,308 to 5,326 s each on 4 vCPUs (AMD EPYC, Intel Xeon).", "r²SCAN relaxation, 125 runs (168 atoms): 147 to 1,434 s each on 16 vCPUs (AMD EPYC, Intel Xeon).", "HSE06 single point, 4 runs (168 atoms): 546 to 1,213 s each on 16 vCPUs (AMD EPYC, Intel Xeon)."]}